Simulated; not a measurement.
{"series": "the dangling bonds of one stack, in a stack of SiO₂ on the polar faces of 4H-SiC (model 4)", "what_changes": "its site", "about": "These values are gathered from the members' own records, and the series may have further members that aren't given here. A pair of members is compared in the methods that have both. The methods disagree on it if two put it in opposite orders, each by more than any stated margin, and it's otherwise too close to tell if one is within that margin. Signs are counted likewise. A percentage is null where the mean size is within the margin. Agreement between methods doesn't show that they're right.", "quantities": [{"quantity": "the level +1/0, in eV over the valence edge of 4H-SiC", "methods_and_checks": ["Plane-wave PAW DFT, with waves that fade out about a cutoff of 510 eV and end at 561, the one k-point (¼, ¼, ¼) and 0.01 eV of Gaussian smearing. The meta-GGA r²SCAN and the screened hybrid HSE06 each relaxed all the atoms, at a fixed lattice. Each cell is a periodic stack of 200 to 350 atoms or so, and a charge's images are corrected for in a model of layered dielectrics. Each charge has the lowest form that a search found near that site with the charge kept at the defect. Where a level lies outside the stack's gap, one of its charges is only metastable, and may lie several eV over a form that gives its carrier to the bands. A layer's band edges are calculated apart, in the same functional on a k-mesh, and lined up by the potential at its inner atoms. They are the bulk material's, and lack a thin layer's confinement, though a monolayer's are those of the lone sheet. A crystal's have r²SCAN's shift from spin–orbit coupling, which nothing else has, and a glass's lie in the tails of its bands. Against 10 measured levels of dangling bonds at Si and SiC under SiO₂, HSE06 was 0.58 eV off on average (28% of the gap). That failed our check, as it did no better between like cases than predicting no change. On Si its +1/0 levels were on average 0.31 eV too low (28%), and its 0/−1 levels 0.13 eV too high (12%). On SiC those of a C adatom over a second-layer C, which may not be the measured centre, were 2.01 eV too high (62%). On the hollow site, which was tried afterwards, its +1/0 level was 0.43 eV too low (13%), and its 0/−1 level 0.92 eV too high (28%). Against 46 measured levels of main-group defects in bulk crystals, placed in the middle of such stacks' channels, HSE06 gave a value for 43, and was 0.13 eV off on average (7% of the gap). That missed our marks, but beat predicting no change between like cases. Against 24 measured levels of transition metals placed likewise, HSE06 was 0.18 eV off on average (13% of the gap). That passed our check. Against 9 measured levels in insulators, which are less surely assigned, HSE06 gave a value for 7, and was 0.54 eV off on average (8% of the insulator's calculated gap), mostly too low. That missed our marks, but beat predicting no change between like cases. Against 36 measured valence offsets at insulators, HSE06 was 0.73 eV off on average (36% of their size), mostly too low. That missed our marks, but beat predicting no change between like cases. HSE06's isotropic hyperfine couplings were a median of 22% from 9 measured ones. That missed our marks, but beat predicting no change between like cases."], "members": [{"member": "a dangling bond on C, backed by three C (a C on a Si site of the top layer), 1.1 Å into the 4H-SiC from interface 1, the Si face, (0001), of 4H-SiC under SiO₂ (at H183)", "HSE06": 1.48, "HISS": 1.66, "TASK": 1.17, "r²SCAN": 1.05}, {"member": "a dangling bond on C, backed by three Si (a C adatom on the hollow site), 0.4 Å into the amorphous SiO₂ from interface 1, the Si face, (0001), of 4H-SiC under SiO₂ (at H182)", "HSE06": 0.17, "HISS": 0.3, "TASK": -0.16, "r²SCAN": -0.18}, {"member": "a dangling bond on C, backed by three Si, 0.9 Å into the 4H-SiC from interface 2, the C face, (000-1), of 4H-SiC under SiO₂ (at H184)", "HSE06": -0.35, "HISS": -0.31}, {"member": "a dangling bond on C, backed by three Si, 1.0 Å into the 4H-SiC from interface 2, the C face, (000-1), of 4H-SiC under SiO₂ (at H185)", "HSE06": -0.2, "HISS": -0.17, "TASK": -0.41}], "agreement": {"margin": 0.05, "HISS against HSE06": {"on_each_member's_sign": {"agree": 4, "disagree": 0}, "on_each_pair's_order": {"agree": 6, "disagree": 0}, "mean_difference": 0.095, "mean_absolute_difference_as_percent_of_the_mean_size": 17.3, "mean_absolute_difference_in_changes_between_members_as_percent_of_their_mean_size": 9.2}, "TASK against HSE06": {"on_each_member's_sign": {"agree": 2, "disagree": 1}, "on_each_pair's_order": {"agree": 3, "disagree": 0}, "mean_difference": -0.283, "mean_absolute_difference_as_percent_of_the_mean_size": 45.9, "mean_absolute_difference_in_changes_between_members_as_percent_of_their_mean_size": 7.1}, "r²SCAN against HSE06": {"on_each_member's_sign": {"agree": 1, "disagree": 1}, "on_each_pair's_order": {"agree": 1, "disagree": 0}, "mean_difference": -0.39, "mean_absolute_difference_as_percent_of_the_mean_size": 47.3, "mean_absolute_difference_in_changes_between_members_as_percent_of_their_mean_size": 6.1}}}, {"quantity": "the level 0/−1, in eV over the valence edge of 4H-SiC", "methods_and_checks": ["Plane-wave PAW DFT, with waves that fade out about a cutoff of 510 eV and end at 561, the one k-point (¼, ¼, ¼) and 0.01 eV of Gaussian smearing. The meta-GGA r²SCAN and the screened hybrid HSE06 each relaxed all the atoms, at a fixed lattice. Each cell is a periodic stack of 200 to 350 atoms or so, and a charge's images are corrected for in a model of layered dielectrics. Each charge has the lowest form that a search found near that site with the charge kept at the defect. Where a level lies outside the stack's gap, one of its charges is only metastable, and may lie several eV over a form that gives its carrier to the bands. A layer's band edges are calculated apart, in the same functional on a k-mesh, and lined up by the potential at its inner atoms. They are the bulk material's, and lack a thin layer's confinement, though a monolayer's are those of the lone sheet. A crystal's have r²SCAN's shift from spin–orbit coupling, which nothing else has, and a glass's lie in the tails of its bands. Against 10 measured levels of dangling bonds at Si and SiC under SiO₂, HSE06 was 0.58 eV off on average (28% of the gap). That failed our check, as it did no better between like cases than predicting no change. On Si its +1/0 levels were on average 0.31 eV too low (28%), and its 0/−1 levels 0.13 eV too high (12%). On SiC those of a C adatom over a second-layer C, which may not be the measured centre, were 2.01 eV too high (62%). On the hollow site, which was tried afterwards, its +1/0 level was 0.43 eV too low (13%), and its 0/−1 level 0.92 eV too high (28%). Against 46 measured levels of main-group defects in bulk crystals, placed in the middle of such stacks' channels, HSE06 gave a value for 43, and was 0.13 eV off on average (7% of the gap). That missed our marks, but beat predicting no change between like cases. Against 24 measured levels of transition metals placed likewise, HSE06 was 0.18 eV off on average (13% of the gap). That passed our check. Against 9 measured levels in insulators, which are less surely assigned, HSE06 gave a value for 7, and was 0.54 eV off on average (8% of the insulator's calculated gap), mostly too low. That missed our marks, but beat predicting no change between like cases. Against 36 measured valence offsets at insulators, HSE06 was 0.73 eV off on average (36% of their size), mostly too low. That missed our marks, but beat predicting no change between like cases. HSE06's isotropic hyperfine couplings were a median of 22% from 9 measured ones. That missed our marks, but beat predicting no change between like cases."], "members": [{"member": "a dangling bond on C, backed by three C (a C on a Si site of the top layer), 1.1 Å into the 4H-SiC from interface 1, the Si face, (0001), of 4H-SiC under SiO₂ (at H183)", "HSE06": 3.35, "HISS": 3.95, "TASK": 3.08, "r²SCAN": 2.87}, {"member": "a dangling bond on C, backed by three Si (a C adatom on the hollow site), 0.4 Å into the amorphous SiO₂ from interface 1, the Si face, (0001), of 4H-SiC under SiO₂ (at H182)", "HSE06": 2.1, "HISS": 2.54, "TASK": 1.71, "r²SCAN": 1.69}, {"member": "a dangling bond on C, backed by three Si, 0.9 Å into the 4H-SiC from interface 2, the C face, (000-1), of 4H-SiC under SiO₂ (at H184)", "HSE06": 1.54, "HISS": 1.97, "TASK": 1.09, "r²SCAN": 1.15}, {"member": "a dangling bond on C, backed by three Si, 1.0 Å into the 4H-SiC from interface 2, the C face, (000-1), of 4H-SiC under SiO₂ (at H185)", "HSE06": 1.67, "HISS": 2.1, "TASK": 1.26, "r²SCAN": 1.29}], "agreement": {"margin": 0.05, "HISS against HSE06": {"on_each_member's_sign": {"agree": 4, "disagree": 0}, "on_each_pair's_order": {"agree": 6, "disagree": 0}, "mean_difference": 0.475, "mean_absolute_difference_as_percent_of_the_mean_size": 21.9, "mean_absolute_difference_in_changes_between_members_as_percent_of_their_mean_size": 8.9}, "TASK against HSE06": {"on_each_member's_sign": {"agree": 4, "disagree": 0}, "on_each_pair's_order": {"agree": 6, "disagree": 0}, "mean_difference": -0.38, "mean_absolute_difference_as_percent_of_the_mean_size": 17.6, "mean_absolute_difference_in_changes_between_members_as_percent_of_their_mean_size": 9.6}, "r²SCAN against HSE06": {"on_each_member's_sign": {"agree": 4, "disagree": 0}, "on_each_pair's_order": {"agree": 6, "disagree": 0}, "mean_difference": -0.415, "mean_absolute_difference_as_percent_of_the_mean_size": 19.2, "mean_absolute_difference_in_changes_between_members_as_percent_of_their_mean_size": 5.5}}}, {"quantity": "the formation energy of charge +1, in eV, from the site with its H, with atoms exchanged with their elements and the Fermi level at the valence edge of 4H-SiC", "methods_and_checks": ["Plane-wave PAW DFT, with waves that fade out about a cutoff of 510 eV and end at 561, the one k-point (¼, ¼, ¼) and 0.01 eV of Gaussian smearing. The meta-GGA r²SCAN and the screened hybrid HSE06 each relaxed all the atoms, at a fixed lattice. Each cell is a periodic stack of 200 to 350 atoms or so, and a charge's images are corrected for in a model of layered dielectrics. Each charge has the lowest form that a search found near that site with the charge kept at the defect. Where a level lies outside the stack's gap, one of its charges is only metastable, and may lie several eV over a form that gives its carrier to the bands. A layer's band edges are calculated apart, in the same functional on a k-mesh, and lined up by the potential at its inner atoms. They are the bulk material's, and lack a thin layer's confinement, though a monolayer's are those of the lone sheet. A crystal's have r²SCAN's shift from spin–orbit coupling, which nothing else has, and a glass's lie in the tails of its bands. Against 10 measured levels of dangling bonds at Si and SiC under SiO₂, HSE06 was 0.58 eV off on average (28% of the gap). That failed our check, as it did no better between like cases than predicting no change. On Si its +1/0 levels were on average 0.31 eV too low (28%), and its 0/−1 levels 0.13 eV too high (12%). On SiC those of a C adatom over a second-layer C, which may not be the measured centre, were 2.01 eV too high (62%). On the hollow site, which was tried afterwards, its +1/0 level was 0.43 eV too low (13%), and its 0/−1 level 0.92 eV too high (28%). Against 46 measured levels of main-group defects in bulk crystals, placed in the middle of such stacks' channels, HSE06 gave a value for 43, and was 0.13 eV off on average (7% of the gap). That missed our marks, but beat predicting no change between like cases. Against 24 measured levels of transition metals placed likewise, HSE06 was 0.18 eV off on average (13% of the gap). That passed our check. Against 9 measured levels in insulators, which are less surely assigned, HSE06 gave a value for 7, and was 0.54 eV off on average (8% of the insulator's calculated gap), mostly too low. That missed our marks, but beat predicting no change between like cases. Against 36 measured valence offsets at insulators, HSE06 was 0.73 eV off on average (36% of their size), mostly too low. That missed our marks, but beat predicting no change between like cases. HSE06's isotropic hyperfine couplings were a median of 22% from 9 measured ones. That missed our marks, but beat predicting no change between like cases."], "members": [{"member": "a dangling bond on C, backed by three C (a C on a Si site of the top layer), 1.1 Å into the 4H-SiC from interface 1, the Si face, (0001), of 4H-SiC under SiO₂ (at H183)", "HSE06": 0.34, "HISS": 0.21, "r²SCAN": 0.67}, {"member": "a dangling bond on C, backed by three Si (a C adatom on the hollow site), 0.4 Å into the amorphous SiO₂ from interface 1, the Si face, (0001), of 4H-SiC under SiO₂ (at H182)", "HSE06": 2.22, "HISS": 2.13, "r²SCAN": 2.44}, {"member": "a dangling bond on C, backed by three Si, 0.9 Å into the 4H-SiC from interface 2, the C face, (000-1), of 4H-SiC under SiO₂ (at H184)", "HSE06": 2.54, "HISS": 2.52}, {"member": "a dangling bond on C, backed by three Si, 1.0 Å into the 4H-SiC from interface 2, the C face, (000-1), of 4H-SiC under SiO₂ (at H185)", "HSE06": 2.36, "HISS": 2.36}], "agreement": {"margin": 0.05, "all methods": {"on_each_member's_sign": {"agree": 4, "disagree": 0}, "on_each_pair's_order": {"agree": 6, "disagree": 0}}, "HISS against HSE06": {"on_each_member's_sign": {"agree": 4, "disagree": 0}, "on_each_pair's_order": {"agree": 6, "disagree": 0}, "mean_difference": -0.06, "mean_absolute_difference_as_percent_of_the_mean_size": 3.2, "mean_absolute_difference_in_changes_between_members_as_percent_of_their_mean_size": 6.8}, "r²SCAN against HSE06": {"on_each_member's_sign": {"agree": 2, "disagree": 0}, "on_each_pair's_order": {"agree": 1, "disagree": 0}, "mean_difference": 0.275, "mean_absolute_difference_as_percent_of_the_mean_size": 21.5, "mean_absolute_difference_in_changes_between_members_as_percent_of_their_mean_size": 5.9}}}, {"quantity": "the formation energy of charge 0, in eV, from the site with its H, with atoms exchanged with their elements", "methods_and_checks": ["Plane-wave PAW DFT, with waves that fade out about a cutoff of 510 eV and end at 561, the one k-point (¼, ¼, ¼) and 0.01 eV of Gaussian smearing. The meta-GGA r²SCAN and the screened hybrid HSE06 each relaxed all the atoms, at a fixed lattice. Each cell is a periodic stack of 200 to 350 atoms or so, and a charge's images are corrected for in a model of layered dielectrics. Each charge has the lowest form that a search found near that site with the charge kept at the defect. Where a level lies outside the stack's gap, one of its charges is only metastable, and may lie several eV over a form that gives its carrier to the bands. A layer's band edges are calculated apart, in the same functional on a k-mesh, and lined up by the potential at its inner atoms. They are the bulk material's, and lack a thin layer's confinement, though a monolayer's are those of the lone sheet. A crystal's have r²SCAN's shift from spin–orbit coupling, which nothing else has, and a glass's lie in the tails of its bands. Against 10 measured levels of dangling bonds at Si and SiC under SiO₂, HSE06 was 0.58 eV off on average (28% of the gap). That failed our check, as it did no better between like cases than predicting no change. On Si its +1/0 levels were on average 0.31 eV too low (28%), and its 0/−1 levels 0.13 eV too high (12%). On SiC those of a C adatom over a second-layer C, which may not be the measured centre, were 2.01 eV too high (62%). On the hollow site, which was tried afterwards, its +1/0 level was 0.43 eV too low (13%), and its 0/−1 level 0.92 eV too high (28%). Against 46 measured levels of main-group defects in bulk crystals, placed in the middle of such stacks' channels, HSE06 gave a value for 43, and was 0.13 eV off on average (7% of the gap). That missed our marks, but beat predicting no change between like cases. Against 24 measured levels of transition metals placed likewise, HSE06 was 0.18 eV off on average (13% of the gap). That passed our check. Against 9 measured levels in insulators, which are less surely assigned, HSE06 gave a value for 7, and was 0.54 eV off on average (8% of the insulator's calculated gap), mostly too low. That missed our marks, but beat predicting no change between like cases. Against 36 measured valence offsets at insulators, HSE06 was 0.73 eV off on average (36% of their size), mostly too low. That missed our marks, but beat predicting no change between like cases. HSE06's isotropic hyperfine couplings were a median of 22% from 9 measured ones. That missed our marks, but beat predicting no change between like cases."], "members": [{"member": "a dangling bond on C, backed by three C (a C on a Si site of the top layer), 1.1 Å into the 4H-SiC from interface 1, the Si face, (0001), of 4H-SiC under SiO₂ (at H183)", "HSE06": 1.81, "HISS": 1.87, "r²SCAN": 1.72}, {"member": "a dangling bond on C, backed by three Si (a C adatom on the hollow site), 0.4 Å into the amorphous SiO₂ from interface 1, the Si face, (0001), of 4H-SiC under SiO₂ (at H182)", "HSE06": 2.39, "HISS": 2.43, "r²SCAN": 2.26}, {"member": "a dangling bond on C, backed by three Si, 0.9 Å into the 4H-SiC from interface 2, the C face, (000-1), of 4H-SiC under SiO₂ (at H184)", "HSE06": 2.19, "HISS": 2.21, "r²SCAN": 2.08}, {"member": "a dangling bond on C, backed by three Si, 1.0 Å into the 4H-SiC from interface 2, the C face, (000-1), of 4H-SiC under SiO₂ (at H185)", "HSE06": 2.16, "HISS": 2.19, "r²SCAN": 2.04}], "agreement": {"margin": 0.05, "all methods": {"on_each_member's_sign": {"agree": 4, "disagree": 0}, "on_each_pair's_order": {"agree": 5, "disagree": 0, "too_close_to_tell": 1}}, "HISS against HSE06": {"on_each_member's_sign": {"agree": 4, "disagree": 0}, "on_each_pair's_order": {"agree": 5, "disagree": 0, "too_close_to_tell": 1}, "mean_difference": 0.0375, "mean_absolute_difference_as_percent_of_the_mean_size": 1.8, "mean_absolute_difference_in_changes_between_members_as_percent_of_their_mean_size": 7.3}, "r²SCAN against HSE06": {"on_each_member's_sign": {"agree": 4, "disagree": 0}, "on_each_pair's_order": {"agree": 5, "disagree": 0, "too_close_to_tell": 1}, "mean_difference": -0.113, "mean_absolute_difference_as_percent_of_the_mean_size": 5.3, "mean_absolute_difference_in_changes_between_members_as_percent_of_their_mean_size": 7.3}}}, {"quantity": "the formation energy of charge −1, in eV, from the site with its H, with atoms exchanged with their elements and the Fermi level at the valence edge of 4H-SiC", "methods_and_checks": ["Plane-wave PAW DFT, with waves that fade out about a cutoff of 510 eV and end at 561, the one k-point (¼, ¼, ¼) and 0.01 eV of Gaussian smearing. The meta-GGA r²SCAN and the screened hybrid HSE06 each relaxed all the atoms, at a fixed lattice. Each cell is a periodic stack of 200 to 350 atoms or so, and a charge's images are corrected for in a model of layered dielectrics. Each charge has the lowest form that a search found near that site with the charge kept at the defect. Where a level lies outside the stack's gap, one of its charges is only metastable, and may lie several eV over a form that gives its carrier to the bands. A layer's band edges are calculated apart, in the same functional on a k-mesh, and lined up by the potential at its inner atoms. They are the bulk material's, and lack a thin layer's confinement, though a monolayer's are those of the lone sheet. A crystal's have r²SCAN's shift from spin–orbit coupling, which nothing else has, and a glass's lie in the tails of its bands. Against 10 measured levels of dangling bonds at Si and SiC under SiO₂, HSE06 was 0.58 eV off on average (28% of the gap). That failed our check, as it did no better between like cases than predicting no change. On Si its +1/0 levels were on average 0.31 eV too low (28%), and its 0/−1 levels 0.13 eV too high (12%). On SiC those of a C adatom over a second-layer C, which may not be the measured centre, were 2.01 eV too high (62%). On the hollow site, which was tried afterwards, its +1/0 level was 0.43 eV too low (13%), and its 0/−1 level 0.92 eV too high (28%). Against 46 measured levels of main-group defects in bulk crystals, placed in the middle of such stacks' channels, HSE06 gave a value for 43, and was 0.13 eV off on average (7% of the gap). That missed our marks, but beat predicting no change between like cases. Against 24 measured levels of transition metals placed likewise, HSE06 was 0.18 eV off on average (13% of the gap). That passed our check. Against 9 measured levels in insulators, which are less surely assigned, HSE06 gave a value for 7, and was 0.54 eV off on average (8% of the insulator's calculated gap), mostly too low. That missed our marks, but beat predicting no change between like cases. Against 36 measured valence offsets at insulators, HSE06 was 0.73 eV off on average (36% of their size), mostly too low. That missed our marks, but beat predicting no change between like cases. HSE06's isotropic hyperfine couplings were a median of 22% from 9 measured ones. That missed our marks, but beat predicting no change between like cases."], "members": [{"member": "a dangling bond on C, backed by three C (a C on a Si site of the top layer), 1.1 Å into the 4H-SiC from interface 1, the Si face, (0001), of 4H-SiC under SiO₂ (at H183)", "HSE06": 5.17, "HISS": 5.82, "r²SCAN": 4.6}, {"member": "a dangling bond on C, backed by three Si (a C adatom on the hollow site), 0.4 Å into the amorphous SiO₂ from interface 1, the Si face, (0001), of 4H-SiC under SiO₂ (at H182)", "HSE06": 4.48, "HISS": 4.97, "r²SCAN": 3.95}, {"member": "a dangling bond on C, backed by three Si, 0.9 Å into the 4H-SiC from interface 2, the C face, (000-1), of 4H-SiC under SiO₂ (at H184)", "HSE06": 3.73, "HISS": 4.18, "r²SCAN": 3.23}, {"member": "a dangling bond on C, backed by three Si, 1.0 Å into the 4H-SiC from interface 2, the C face, (000-1), of 4H-SiC under SiO₂ (at H185)", "HSE06": 3.84, "HISS": 4.29, "r²SCAN": 3.34}], "agreement": {"margin": 0.05, "all methods": {"on_each_member's_sign": {"agree": 4, "disagree": 0}, "on_each_pair's_order": {"agree": 6, "disagree": 0}}, "HISS against HSE06": {"on_each_member's_sign": {"agree": 4, "disagree": 0}, "on_each_pair's_order": {"agree": 6, "disagree": 0}, "mean_difference": 0.51, "mean_absolute_difference_as_percent_of_the_mean_size": 11.8, "mean_absolute_difference_in_changes_between_members_as_percent_of_their_mean_size": 12.9}, "r²SCAN against HSE06": {"on_each_member's_sign": {"agree": 4, "disagree": 0}, "on_each_pair's_order": {"agree": 6, "disagree": 0}, "mean_difference": -0.525, "mean_absolute_difference_as_percent_of_the_mean_size": 12.2, "mean_absolute_difference_in_changes_between_members_as_percent_of_their_mean_size": 4.8}}}]}